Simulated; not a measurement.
{"material": "amorphous Hf₇₃Al₂₇ oxynitride with 40% N", "nominal_atomic_percent": {"Al": 10.57, "Hf": 28.58, "N": 24.34, "O": 36.51}, "how_its_cells_were_made": "The learned potential PET-MAD-S 1.6 cooled 6 melts of about 101 atoms (starting temperature 4400 to 4500 K) at 96 to 290 K/ps, with its pressure corrected to DFT's, to 45% of their starting temperature, and then to 300 K in a few ps. VASP, in r²SCAN+rVV10 without spin, then relaxed each glass's atoms and volume at 0 K. Springs kept the hot anions from pairing. So fast a quench leaves more disorder than a real glass has, and the composition may really crystallise or unmix.", "cell": "Number 2 of 6. One cell's values scatter about the glass's.", "atoms_in_the_cell": {"Al": 10, "Hf": 29, "N": 24, "O": 37}, "structure": {"method": "A learned potential's quench, last relaxed in r²SCAN+rVV10 by our DFT code.", "cubic_cell_side_angstrom": 10.644, "positions_angstrom": {"Al": [[2.29, 2.51, 5.25], [0.97, 5.02, 5.49], [0.78, 8.37, 2.36], [7.43, 0.88, 5.06], [7.43, 4.94, 10.04], [1.39, 10.17, 5.03], [5.67, 5.94, 7.44], [4.92, 5.97, 0.55], [9.69, 3.17, 0.87], [10.17, 5.68, 2.74]], "Hf": [[3.7, 0.89, 2.07], [10.49, 4.92, 8.64], [9.29, 9.16, 4.43], [3.81, 9.01, 7.81], [3.77, 7.82, 2.41], [6.31, 3.64, 5.86], [0.28, 7.87, 7.6], [8.15, 7.62, 8.99], [1.98, 6.04, 0.16], [9.23, 10.54, 10.17], [4.14, 2.1, 7.53], [3.07, 5.14, 7.88], [5.77, 9.38, 10.56], [0.29, 0.48, 7.52], [6.87, 10.48, 7.54], [1.83, 9.46, 10.38], [5.64, 2.68, 0.21], [0.53, 0.7, 1.96], [8.75, 5.53, 5.94], [6.6, 7.61, 4.59], [4.64, 10.49, 5.17], [9.86, 2.44, 5.32], [2.36, 3.84, 2.41], [7.98, 7.73, 1.76], [8.32, 2.49, 8.49], [3.02, 7.32, 5.38], [7.05, 4.25, 2.74], [1.81, 2.21, 9.84], [7.42, 0.43, 2.2]], "N": [[1.94, 4.05, 4.32], [9.53, 9.22, 8.59], [4.16, 6.99, 7.22], [0.51, 9.89, 3.46], [0.93, 1.28, 5.58], [1.59, 6.3, 6.63], [7.73, 9.53, 0.68], [2.15, 7.96, 1.06], [2.33, 0.6, 0.66], [5.4, 7.73, 1.05], [9.84, 7.48, 2.56], [4.88, 4.24, 7.26], [2.92, 9.33, 5.76], [0.09, 9.75, 0.78], [7.55, 9.1, 3.33], [6.46, 1.68, 6.41], [10.47, 1.45, 9.33], [9.24, 1.53, 6.87], [9.16, 4.0, 9.91], [1.64, 4.3, 9.44], [6.19, 4.7, 0.81], [4.77, 0.09, 7.45], [9.35, 6.49, 7.73], [7.43, 0.78, 9.26]], "O": [[1.75, 9.13, 8.34], [2.19, 1.14, 8.16], [5.62, 3.89, 4.01], [6.66, 3.39, 9.34], [2.21, 1.7, 3.15], [6.71, 6.1, 8.83], [8.33, 6.6, 0.02], [8.81, 1.11, 3.95], [0.16, 9.32, 6.1], [3.87, 9.33, 9.81], [0.81, 2.79, 1.17], [3.99, 2.44, 9.55], [2.5, 3.39, 6.89], [8.58, 7.5, 5.3], [6.67, 5.97, 5.94], [4.63, 7.11, 4.12], [4.02, 2.85, 1.6], [3.77, 5.91, 9.8], [10.45, 4.15, 6.59], [5.79, 8.99, 5.82], [3.96, 9.79, 3.13], [0.98, 5.28, 1.78], [9.15, 4.31, 2.14], [8.18, 3.81, 4.68], [6.41, 8.75, 8.69], [3.53, 5.64, 1.71], [9.27, 1.38, 1.3], [8.07, 10.09, 5.88], [0.71, 6.78, 9.4], [7.2, 6.3, 3.06], [2.01, 7.53, 3.63], [7.0, 2.41, 1.78], [5.5, 0.51, 1.0], [6.12, 0.67, 3.84], [3.81, 1.67, 5.44], [7.91, 4.08, 7.19], [10.25, 5.52, 4.49]]}}, "density": {"method": "The volume that VASP's r²SCAN+rVV10 gave after the learned potential's quench.", "known_error": "It was 4% from the measured density (root mean square) in 45 oxide glasses and dense films.", "g_per_cm3": 8.78}, "thermal_conductivity": {"method": "Calculated by the harmonic theory of Allen and Feldman, in r²SCAN+rVV10 without spin, by our plane-wave PAW DFT code. That relaxed the cell's atoms again at its volume, to 0.003 eV/Å, and found its force constants by perturbation theory, at 500 eV and Γ. They were interpolated to 4×4×4 wavevectors, with the long-ranged forces of the Born charges. A mode's diffusivity sums its couplings to the others by the heat flux, and we gave that sum's delta function a Gaussian's standard deviation of 1.3 meV, which is four spacings of the lower half of the modes. The modes have Bose–Einstein statistics, and the structure is frozen at every temperature. Anharmonicity, the long free paths of sound waves, any electrons' heat and a film's interfaces are left out.", "known_error": "It usually reads low, and it failed its check on films. For about 55 bulk oxide glasses at room temperature, it gave a median 0.8 of the measured value, and 0.65 to 1.1 for eight in ten. About a quarter of those were measured as diffusivities, which we multiplied by our own heat capacities. For 19 oxide and nitride films the median was 0.8 too, but that range was 0.5 to 1.6, and it predicted the changes between one laboratory's films no better than assuming none. In–Zn and In–Ga–Zn oxides read 0.45 to 0.75, and no oxide of Hf or Zr could be checked. Other temperatures are nearly unchecked, and the cold values can be much lower still, as Si₃N₄'s was at 100 K.", "at_300_k_w_per_m_k": 0.8, "along_x_y_and_z_at_300_k_w_per_m_k": [0.754, 0.824, 0.822], "by_temperature_w_per_m_k": {"100 K": 0.377, "150 K": 0.524, "200 K": 0.643, "250 K": 0.733, "300 K": 0.8, "400 K": 0.885, "500 K": 0.934, "600 K": 0.963}}, "dielectric_response": {"method": "Perturbation theory in r²SCAN+rVV10 by our DFT code, on a shifted 2×2×2 mesh, with the ions' part from the harmonic modes at Γ. One soft mode can dominate that part in a cell.", "known_error": "These weren't themselves checked against measurements. In 356 oxide cells both constants were a median 2% above those of a method in VASP, whose static constant erred by about 25% against measured oxides. That one was 1.6 to 1.8 times too high for five of nine films with much La or Zr, and only 0.4 to 0.6 of the four highest measured constants, those of Nb₂O₅, SrTa₂O₆, LaLuO₃ and a bismuth borate.", "electronic_dielectric_constant": 5.28, "static_dielectric_constant": 22.9, "mean_born_charges_e": {"Al": 2.94, "Hf": 4.83, "N": -3.09, "O": -2.58}}, "notes_on_the_results": {"remarks": ["1 of the 6 melts showed Bragg peaks at first, and ended amorphous only when cooled again, faster."]}, "run_times": ["r²SCAN+rVV10 relaxation, perturbation theory with a field and Allen–Feldman sums in our DFT code (100 atoms): 731 s on 16 vCPUs (AMD EPYC)."]}